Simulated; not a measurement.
{"formula": "Sr2ZrVO6", "space_group": "P-1", "property": "electric field gradients and quadrupole couplings", "method": {"name": "r²SCAN+U (U = 1 eV on V)", "program": "dft", "known_error": "In our tests on 74 crystals, none a known magnet or with a U, 83 quadrupole couplings lay typically 10% from the measured ones, but small ones can be far off, and in four salts with nearly degenerate d orbitals Fe's Mössbauer splittings were mostly 1.6 to 3 times too large."}, "notes": ["The gradients are for atoms at rest. Vzz is the tensor's principal value of largest size. A coupling is the size of eQVzz/h, for the isotope's tabulated quadrupole moment Q (Stone, IAEA, INDC(NDS)-0833, 2021). A site's number counts its element's sites in the structure's order.", "The gradients are those of the magnetic state, whose order, uneven filling of the orbitals or slight distortion can give a site a gradient or an asymmetry that the structure's symmetry forbids. Where it makes a site's atoms differ, the largest is given. An NQR line leaves out the hyperfine field of that order, which would split it.", "The remaining notes are on the crystal's structure and ground state.", "r²SCAN+U can choose the wrong magnetic order, or give one to a crystal that really has none.", "A U can give moments to a compound with one d electron that really has none, as it does the metal SrVO₃, and VO₂, whose ions really pair."], "caution": "Some of these results are doubtful; see the notes after them.", "values": {"sites": {"Sr1": {"Vzz_1e21_V_per_m2": -2.42, "asymmetry": 0.49, "isotope": "87Sr", "quadrupole_coupling_size_MHz": 17.9, "highest_NQR_line_MHz": 2.92}, "Sr2": {"Vzz_1e21_V_per_m2": -3.23, "asymmetry": 0.44, "isotope": "87Sr", "quadrupole_coupling_size_MHz": 23.8, "highest_NQR_line_MHz": 3.9}, "Sr3": {"Vzz_1e21_V_per_m2": -2.58, "asymmetry": 0.63, "isotope": "87Sr", "quadrupole_coupling_size_MHz": 19.0, "highest_NQR_line_MHz": 3.07}, "Sr4": {"Vzz_1e21_V_per_m2": -3.4, "asymmetry": 0.41, "isotope": "87Sr", "quadrupole_coupling_size_MHz": 25.1, "highest_NQR_line_MHz": 4.12}, "Zr1": {"Vzz_1e21_V_per_m2": 3.75, "asymmetry": 0.14, "isotope": "91Zr", "quadrupole_coupling_size_MHz": 16.0, "highest_NQR_line_MHz": 4.77}, "Zr2": {"Vzz_1e21_V_per_m2": 3.71, "asymmetry": 0.35, "isotope": "91Zr", "quadrupole_coupling_size_MHz": 15.8, "highest_NQR_line_MHz": 4.63}, "Zr3": {"Vzz_1e21_V_per_m2": -2.28, "asymmetry": 0.16, "isotope": "91Zr", "quadrupole_coupling_size_MHz": 9.72, "highest_NQR_line_MHz": 2.9}, "V1": {"Vzz_1e21_V_per_m2": 5.41, "asymmetry": 0.12, "Vzz_axis": "towards a neighbouring O", "isotope": "51V", "quadrupole_coupling_size_MHz": 6.81, "highest_NQR_line_MHz": 1.46}, "V2": {"Vzz_1e21_V_per_m2": 5.33, "asymmetry": 0.11, "Vzz_axis": "towards a neighbouring O", "isotope": "51V", "quadrupole_coupling_size_MHz": 6.71, "highest_NQR_line_MHz": 1.44}, "O1": {"Vzz_1e21_V_per_m2": 1.75, "asymmetry": 0.57, "isotope": "17O", "quadrupole_coupling_size_MHz": 1.09, "highest_NQR_line_MHz": 0.308}, "O2": {"Vzz_1e21_V_per_m2": 1.69, "asymmetry": 0.88, "isotope": "17O", "quadrupole_coupling_size_MHz": 1.05, "highest_NQR_line_MHz": 0.282}, "O3": {"Vzz_1e21_V_per_m2": 2.08, "asymmetry": 0.29, "isotope": "17O", "quadrupole_coupling_size_MHz": 1.29, "highest_NQR_line_MHz": 0.381}, "O4": {"Vzz_1e21_V_per_m2": 1.27, "asymmetry": 0.41, "isotope": "17O", "quadrupole_coupling_size_MHz": 0.787, "highest_NQR_line_MHz": 0.229}, "O5": {"Vzz_1e21_V_per_m2": 1.18, "asymmetry": 0.46, "isotope": "17O", "quadrupole_coupling_size_MHz": 0.732, "highest_NQR_line_MHz": 0.211}, "O6": {"Vzz_1e21_V_per_m2": 1.81, "asymmetry": 0.89, "isotope": "17O", "quadrupole_coupling_size_MHz": 1.12, "highest_NQR_line_MHz": 0.302}, "O7": {"Vzz_1e21_V_per_m2": 1.74, "asymmetry": 0.97, "isotope": "17O", "quadrupole_coupling_size_MHz": 1.08, "highest_NQR_line_MHz": 0.287}, "O8": {"Vzz_1e21_V_per_m2": 2.1, "asymmetry": 0.82, "isotope": "17O", "quadrupole_coupling_size_MHz": 1.3, "highest_NQR_line_MHz": 0.355}, "O9": {"Vzz_1e21_V_per_m2": 2.23, "asymmetry": 0.71, "isotope": "17O", "quadrupole_coupling_size_MHz": 1.38, "highest_NQR_line_MHz": 0.382}, "O10": {"Vzz_1e21_V_per_m2": 1.18, "asymmetry": 0.3, "isotope": "17O", "quadrupole_coupling_size_MHz": 0.731, "highest_NQR_line_MHz": 0.215}, "O11": {"Vzz_1e21_V_per_m2": 0.95, "asymmetry": 0.4, "isotope": "17O", "quadrupole_coupling_size_MHz": 0.587, "highest_NQR_line_MHz": 0.171}, "O12": {"Vzz_1e21_V_per_m2": 1.86, "asymmetry": 0.72, "isotope": "17O", "quadrupole_coupling_size_MHz": 1.15, "highest_NQR_line_MHz": 0.318}}}, "structure": {"cell": {"a": 5.601, "b": 5.662, "c": 18.626, "alpha": 97.78, "beta": 89.97, "gamma": 119.53}, "sites": [["Sr", "2i", 0.0533, 0.1227, 0.1863], ["Sr", "2i", 0.1903, 0.3766, 0.5619], ["Sr", "2i", 0.3185, 0.6278, 0.9376], ["Sr", "2i", 0.4247, 0.8718, 0.3126], ["Zr", "1a", 0, 0, 0], ["Zr", "1f", 0.5, 0, 0.5], ["Zr", "2i", 0.2574, 0.5037, 0.7491], ["V", "2i", 0.1192, 0.2479, 0.3748], ["V", "2i", 0.3703, 0.7495, 0.1253], ["O", "2i", 0.081, 0.6034, 0.1941], ["O", "2i", 0.0715, 0.1231, 0.6837], ["O", "2i", 0.1271, 0.6598, 0.6765], ["O", "2i", 0.1415, 0.8829, 0.5554], ["O", "2i", 0.1406, 0.8329, 0.0723], ["O", "2i", 0.2033, 0.3804, 0.0656], ["O", "2i", 0.3042, 0.6187, 0.4344], ["O", "2i", 0.3476, 0.1023, 0.9436], ["O", "2i", 0.3554, 0.153, 0.4267], ["O", "2i", 0.3716, 0.3816, 0.3054], ["O", "2i", 0.4112, 0.3361, 0.8217], ["O", "2i", 0.4702, 0.8812, 0.8157]], "relaxed_in": "r²SCAN+U (U = 1 eV on V)", "starting_structure": "a calculated one from the Materials Project"}, "ground_state": {"method": "r²SCAN+U", "program": "dft", "energy_above_hull_meV_per_atom": 20, "magnetic_order": "antiferromagnetic"}, "notes_on_the_results": {"notes": ["By Löwdin's projections, V1's d orbitals hold 3.12 electrons, and dxy + dx²−y² − (dxz + dyz)/2 − dz² is +0.61, with z along the axis of Vzz; V2's d orbitals hold 3.12 electrons, and dxy + dx²−y² − (dxz + dyz)/2 − dz² is +0.61, with z along the axis of Vzz. These counts move charge from anions to cations, so they compare only between sites with like neighbours, and to about 0.03 electron. A positive imbalance makes Vzz more positive, but uneven p orbitals, which aren't counted, often outweigh it.", "Where the asymmetry is near 1, Vzz's sign and axis say little.", "The remaining notes are on the crystal's structure and ground state.", "The electrons with a U may settle in several states, and this is the lowest that a search found in this cell."]}, "run_times": {"this_property": ["r²SCAN+U single point with electric field gradients (80 atoms, 42 k-points, spin-polarised): 8.7 min on 16 vCPUs (AMD EPYC).", "r²SCAN+U single point (80 atoms, 42 k-points, spin-polarised): 15 min on 16 vCPUs (AMD EPYC).", "Together these used 6.3 vCPU-hours."]}}